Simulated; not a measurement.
{"molecule": "CF3CH2I", "what": "The cross section and rate for the ionisation of 1,1,1-trifluoro-2-iodoethane by electrons, with its polarisability, in the gas", "formula": "C2H2F3I", "smiles": "FC(F)(F)CI", "about": "Each species is calculated as one molecule in vacuum, in its lowest form found. Molecules are chosen to fill series, and some have never been made.", "series": ["The ions of fluoroalkyl iodides, in the gas"], "method": {"structure": "The lowest form found of the neutral, a singlet, from starts that the learned potential OrbMol-v2 proposed. It was relaxed in ωB97X-D3(BJ), in PySCF.", "cross_section": "The binary-encounter-Bethe (BEB) model of Kim and Rudd (Phys. Rev. A 50, 3954), a formula with no fitted constant, on the binding and kinetic energies of Hartree–Fock orbitals from PySCF 2.15.1. Those are in def2-TZVP. The level with the largest share (92%) of the orbital that ωB97X-D3(BJ)'s ion lacks is moved to ωB97M-V's vertical ionisation energy, as is any that lies above that, and the others keep Hartree–Fock's energies, which are often too deep. The rates depend strongly on those levels, so they're rougher than the peak. It's the total over all the ions that a collision gives, but leaves out excitation followed by autoionisation. Orbitals of like energies are listed together. Atoms beyond Ne have that basis uncontracted, and SBKJC core potentials, after Huo and Kim (Chem. Phys. Lett. 319, 576). Ionisation from those cores is left out.", "on_G₀W₀'s_levels": "The same sum, on ωB97X-D3(BJ)'s orbitals in that basis, with their binding energies from PySCF's G₀W₀ (density-fitted, by analytic continuation), and with no level moved. Each estimates a band of the photoelectron spectrum, without spin–orbit coupling, though beyond about 20 eV a real band often breaks up into satellites. Levels that DFT puts deeper than 40 eV only keep DFT's energies, and are marked so. A level's make-up is Löwdin's, in the free atoms' orbitals.", "dipole_and_polarisability": "ωB97M-V without its VV10 term, in PySCF, with all electrons in x2c-TZVPPall and diffuse functions. The polarisability is the electronic part alone, from the dipole in small static fields."}, "checks_against_measurements": ["On 13 measured peak cross sections of main-group molecules (etchants, CO2 and halides of Si, Ga, Ge and Sn), BEB on Hartree–Fock's levels is off by a mean of 1.54 Å² (20.6%), and it misses the limits that were set beforehand (20% in values, 50% in their differences, and 85% of those with the right sign). Its mean signed error is -9.8%, and its largest is 3.71 Å². Its differences between related molecules are 38% off, and 10 of the 11 that are clearly not zero have the right sign. On those 13, BEB on G₀W₀'s levels is off by 22.7%, and misses the limits too. On 7 more (alcohols, oxides of nitrogen and C2H2), which are too few to judge, the two are off by 12.5% and 20.6%, or 16.1% and 19.5% with a rough value for SiMe4.", "The rates, and the cross sections away from the peak, aren't checked.", "On 240 measured photoelectron bands up to 20 eV, of 50 small closed-shell molecules with no metal (matched in order), G₀W₀ is off by a mean of 0.24 eV (1.6%) and at most 1.0 eV, which passes the limit of 3% that was set beforehand. On 58 measured first bands of closed shells, many with heavy atoms, G₀W₀ is off by a mean of 0.15 eV (1.3%) and at most 0.5 eV, which passes the limit of 3% that was set beforehand. Radicals' aren't checked.", "On 16 measured polarisabilities (of hydrides, halides, three metallocenes and OsO4), ωB97M-V is off by a mean of 0.31 Å³ (3.6%), which passes the limit of 6% that was set beforehand, as do its trends. It had no case like this one, so this counts as unchecked."], "vertical_ionisation_energy_eV": {"ωB97M-V": 9.84, "PBE0-D3(BJ)": 9.84, "r²SCAN-D4": 9.81, "B2GP-PLYP-D3(BJ)": 9.85, "CCSD(T)": 9.9}, "Hartree–Fock_orbitals_[binding_eV,kinetic_eV,electrons]": [[10.4, 14.7, 4, "moved to the ionisation energy"], [13.6, 25.9, 2], [16.2, 62.4, 2], [17.1, 40.3, 2], [17.9, 94.5, 2], [18.3, 87.2, 4], [19.6, 82.9, 4], [21.3, 55.8, 2], [22.6, 73.1, 4], [23.9, 33.7, 2], [25.9, 59.6, 2], [29.8, 44.1, 2], [44.6, 105.1, 4], [47.2, 91.1, 2], [310.7, 436.2, 4], [716.9, 1013.3, 6]], "BEB_cross_section_Å²": {"10 eV": 0.0618, "12 eV": 0.89, "15 eV": 2.08, "20 eV": 3.96, "30 eV": 7.19, "50 eV": 10.2, "70 eV": 11.0, "100 eV": 11.0, "200 eV": 9.11, "500 eV": 5.61, "1000 eV": 3.48}, "its_peak": {"eV": 82, "Å²": 11.1}, "BEB_rate_coefficient_for_Maxwellian_electrons_m³_per_s": {"kT = 2 eV": {"value": 3.8e-16, "with_the_methods'_highest_and_lowest_ionisation_energies": [3.7e-16, 3.9e-16]}, "kT = 3 eV": {"value": 2.7e-15, "with_the_methods'_highest_and_lowest_ionisation_energies": [2.7e-15, 2.8e-15]}, "kT = 5 eV": {"value": 1.6e-14, "with_the_methods'_highest_and_lowest_ionisation_energies": [1.5e-14, 1.6e-14]}, "kT = 10 eV": {"value": 7.6e-14, "with_the_methods'_highest_and_lowest_ionisation_energies": [7.5e-14, 7.6e-14]}}, "on_G₀W₀'s_levels": {"G₀W₀_levels_[binding_eV,kinetic_eV,electrons,make-up]": [[10.2, 15.4, 4, "96% I 5p"], [13.2, 33.5, 2, "42% I 5p, 34% C 2p"], [14.6, 69.4, 2, "57% F 2p, 30% C 2p"], [15.4, 96.4, 2, "100% F 2p"], [15.5, 78.7, 2, "76% F 2p"], [16.0, 86.2, 2, "91% F 2p"], [16.5, 63.6, 2, "58% F 2p, 25% C 2p"], [17.1, 66.7, 2, "70% F 2p"], [17.1, 84.0, 2, "98% F 2p"], [19.0, 52.1, 2, "40% F 2p, 32% C 2p"], [20.5, 74.3, 4, "70% F 2p"], [21.6, 50.1, 2, "33% F 2p, 28% I 5s"], [22.9, 47.0, 2, "42% I 5s, 26% F 2p"], [26.0, 40.7, 2, "45% C 2s"], [38.4, 105.5, 4, "82% F 2s"], [41.1, 89.3, 2, "68% F 2s, 21% C 2s"], [284.3, 435.7, 4, "100% C 1s", "DFT's"], [674.9, 1012.8, 6, "100% F 1s", "DFT's"]], "BEB_cross_section_Å²": {"12 eV": 0.659, "15 eV": 1.81, "20 eV": 4.04, "30 eV": 7.75, "50 eV": 11.1, "70 eV": 12.0, "100 eV": 12.0, "200 eV": 10.0, "500 eV": 6.17, "1000 eV": 3.82}, "its_peak": {"eV": 83, "Å²": 12.1}}, "in_ωB97M-V": {"dipole_moment_D": 1.81, "mean_polarisability_Å³": 9.2}, "atoms_in_ωB97X-D3(BJ)_Å": "F 0.000 0.000 0.000; C -0.767 1.106 0.097; F -0.423 1.732 1.231; F -0.445 1.906 -0.929; C -2.224 0.702 0.077; I -3.528 2.355 0.256; H -2.438 0.204 -0.865; H -2.414 0.030 0.910", "run_times": ["ωB97X-D3(BJ) relaxations of a neutral species, with its vibrations, and its single points in four functionals and with spin–orbit coupling, and its ions at that structure, its Hartree–Fock orbitals and its dipole in small fields, in PySCF (8 atoms): 369 s on 8 vCPUs (AMD EPYC).", "ωB97X-D3(BJ) single points of a neutral and its cation, with the neutral's Hartree–Fock orbitals and G0W0 levels, in PySCF (8 atoms): 59 s on 4 vCPUs (AMD EPYC)."]}